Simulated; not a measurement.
{"formula": "CuFeBr2Cl2", "space_group": "C2", "property": "band gap", "method": {"name": "HSE06, without phonons or spin–orbit coupling", "program": "dft", "known_error": "In our tests on 44 magnetic insulators of 3d metals, HSE06 missed the measured gap, mostly an edge of absorption, by 0.7 eV on average, and was usually too wide."}, "notes": ["Whether the gap is direct is judged in the zone of the magnetic cell, which is twice as large as the crystal's primitive cell and folds its bands.", "The remaining notes are on the crystal's structure and ground state.", "r²SCAN binds monovalent Cu in halides too weakly against divalent Cu and the metal, by 0.3 to 0.5 eV for each Cu atom in our tests against measurement. So it makes the real CuCl, CuBr and CuI unstable, and halides with less Cu too stable.", "r²SCAN+U+rVV10 can choose the wrong magnetic order, or give one to a crystal that really has none."], "values": {"band_gap_eV": 2.01, "gap_type": "indirect", "least_direct_gap_eV": 2.11, "sizes_of_the_largest_moments_within_atomic_spheres_μB": {"Fe": 3.88, "Br": 0.14, "Cl": 0.13}}, "structure": {"cell": {"a": 7.692, "b": 10.392, "c": 5.445, "beta": 134.68}, "sites": [["Cu", "2a", 0, 0, 0], ["Fe", "2b", 0, 0.2371, 0.5], ["Br", "4c", 0.246, 0.3673, 0.4875], ["Cl", "4c", 0.2398, 0.1177, 0.9798]], "relaxed_in": "r²SCAN+U+rVV10 (U = 2.5 eV on Fe)", "starting_structure": "a calculated one from the Open Quantum Materials Database"}, "ground_state": {"method": "r²SCAN+U+rVV10", "program": "dft", "energy_above_hull_meV_per_atom": 92, "band_gap_eV": 1.02, "magnetic_order": "antiferromagnetic"}, "run_times": {"this_property": ["HSE06 single point with band energies (12 atoms, 24 k-points, bands at 6 k-points, spin-polarised): 65 s on 16 vCPUs (Intel Xeon)."]}}